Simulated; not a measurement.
{"formula": "Ca2Zn10Al", "space_group": "Pnnm", "property": "electric field gradients and quadrupole couplings", "method": {"name": "r²SCAN", "program": "dft", "known_error": "In our tests on 74 crystals, 83 quadrupole couplings of various elements lay typically 10% from the measured ones, and within 25% four times in five, though small ones can be far off."}, "notes": ["The gradients are for atoms at rest. Vzz is the tensor's principal value of largest size. A coupling is the size of eQVzz/h, for the isotope's tabulated quadrupole moment Q (Stone, IAEA, INDC(NDS)-0833, 2021). A site's number counts its element's sites in the structure's order.", "At Ca, Zn1, Zn2, Zn3 and Zn4, a coarser mesh of k-points may change the gradient by up to a quarter, or by 0.04 × 10²¹ V/m² where it is small."], "caution": "Some of these results are doubtful; see the notes after them.", "structure": {"cell": {"a": 7.128, "b": 12.164, "c": 5.315}, "sites": [["Ca", "4g", 0.2386, 0.3998, 0], ["Zn", "4g", 0.113, 0.7886, 0], ["Zn", "4g", 0.3386, 1.0008, 0], ["Zn", "4g", 0.4969, 0.1932, 0], ["Zn", "8h", 0.1812, 0.1526, 0.26], ["Al", "2a", 0, 0, 0]], "relaxed_in": "r²SCAN", "starting_structure": "a calculated one from the Alexandria database"}, "values": {"sites": {"Ca": {"Vzz_1e21_V_per_m2": 2.38, "asymmetry": 0.1, "isotope": "43Ca", "quadrupole_coupling_size_MHz": 2.35, "highest_NQR_line_MHz": 0.502}, "Zn1": {"Vzz_1e21_V_per_m2": 3.48, "asymmetry": 0.63, "isotope": "67Zn", "quadrupole_coupling_size_MHz": 10.3, "highest_NQR_line_MHz": 2.88}, "Zn2": {"Vzz_1e21_V_per_m2": -4.58, "asymmetry": 0.82, "isotope": "67Zn", "quadrupole_coupling_size_MHz": 13.5, "highest_NQR_line_MHz": 3.68}, "Zn3": {"Vzz_1e21_V_per_m2": 2.0, "asymmetry": 0.31, "isotope": "67Zn", "quadrupole_coupling_size_MHz": 5.91, "highest_NQR_line_MHz": 1.74}, "Zn4": {"Vzz_1e21_V_per_m2": -1.25, "asymmetry": 0.14, "isotope": "67Zn", "quadrupole_coupling_size_MHz": 3.7, "highest_NQR_line_MHz": 1.11}, "Al": {"Vzz_1e21_V_per_m2": -1.94, "asymmetry": 0.14, "Vzz_axis": "along a (towards a neighbouring Zn)", "isotope": "27Al", "quadrupole_coupling_size_MHz": 6.89, "highest_NQR_line_MHz": 2.06}}}, "ground_state": {"method": "r²SCAN", "program": "dft", "energy_above_hull_meV_per_atom": 60, "magnetic_order": "none"}, "notes_on_the_results": {"notes": ["Among the atoms of Al, Vzz lies along 2 different directions.", "By Löwdin's projections, Al's p orbital along the axis of Vzz holds 1.19 electrons, and the two across it 1.17 each on average. These counts move charge from anions to cations, so they compare only between sites with like neighbours, and to about 0.03 electron. In our tests an imbalance of under 0.2 electron followed the gradient poorly.", "Where the asymmetry is near 1, Vzz's sign and axis say little."]}, "run_times": {"this_property": ["r²SCAN single point with electric field gradients, 2 runs (26 atoms): 13 s (120 k-points) and 35 s (210 k-points) on 16 vCPUs.", "r²SCAN single point (26 atoms, 210 k-points): 34 s on 16 vCPUs (Intel Xeon).", "Together these used 22 vCPU-minutes."]}}